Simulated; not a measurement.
{"formula": "TlPb2NpBr8", "space_group": "P2/m", "property": "magnetic ground state among collinear orders", "method": {"name": "r²SCAN+rVV10", "program": "dft", "known_error": "On compounds of Ce, Yb and the actinides in our tests, it told rightly whether a magnet has a net moment or is an antiferromagnet in 29 of 41, and gave moments to 30 of 43 that have no magnetic order."}, "notes": ["The moments are spins alone, and a site's is that within a sphere whose radius is about 0.4 of its atom's shortest bond.", "The values with spin–orbit coupling rest on a further run, with no atom moved and the spins started along c. All the others leave it out. A small change in an actinide's spin doesn't show that the coupling matters little.", "A partly filled 5f shell has several states in r²SCAN, and a calculation can end in one that is up to 0.1 eV per atom above the lowest, with another gap and another ranking of the magnetic orders.", "The moments on neptunium are the spins alone, without the orbital moment, which opposes the spin and is usually as large or larger. The real moments on neptunium, and their order, may be quite different, or they may vanish.", "r²SCAN puts the filled 5f levels of neptunium too high and the empty ones too low, so the real gap may be much wider than r²SCAN's, as it was by 1.5 to 2 eV in our tests of three dioxides.", "With spin–orbit coupling a gap in r²SCAN+rVV10 is usually too narrow, so it needn't be nearer the real one than the gap without."], "caution": "Some of these results are doubtful; see the notes after them.", "values": {"magnetic_order": "ferromagnetic", "kind_of_order_is_decided_in_this_method": false, "net_moment_μB_per_formula_unit": 4.0, "magnetisation_T": 0.11, "site_moments_μB": {"Np": 3.75}, "with_spin_orbit": {"sizes_of_spin_moments_μB": {"Np": 3.62}, "net_spin_moment_μB_per_formula_unit": 3.88}, "without_it_on_the_same_k_points": {"sizes_of_spin_moments_μB": {"Np": 3.75}, "net_spin_moment_μB_per_formula_unit": 4.0}, "list_of_orders": [{"order": "spins opposed in all of the Np–Np pairs at 6.91 Å, none at 7.04 Å and none at 9.10 Å", "energy_meV_per_magnetic_atom": -0.5}, {"order": "spins opposed in all of the Np–Np pairs at 6.91 Å, none at 7.04 Å and all at 9.10 Å", "energy_meV_per_magnetic_atom": -0.4}, {"order": "spins opposed in half of the Np–Np pairs at 6.91 Å, half at 7.04 Å and all at 9.10 Å", "energy_meV_per_magnetic_atom": -0.2}, {"order": "spins opposed in none of the Np–Np pairs at 6.91 Å, all at 7.04 Å and all at 9.10 Å", "energy_meV_per_magnetic_atom": -0.1}, {"order": "parallel spins", "energy_meV_per_magnetic_atom": 0}]}, "structure": {"cell": {"a": 6.912, "b": 9.102, "c": 7.038, "beta": 90.63}, "sites": [["Tl", "1a", 0, 0, 0], ["Pb", "2l", 0.5, 0.2465, 0.5], ["Np", "1b", 0, 0.5, 0], ["Br", "2m", 0.255, 0, 0.6208], ["Br", "2n", 0.234, 0.5, 0.6571], ["Br", "4o", 0.2595, 0.276, 0.1405]], "relaxed_in": "r²SCAN+rVV10", "starting_structure": "a calculated one from the Alexandria database"}, "ground_state": {"method": "r²SCAN+rVV10", "program": "dft", "energy_above_hull_meV_per_atom": 83}, "notes_on_the_results": {"notes": ["By their coarse meshes of k-points, the list's energies can be several meV off.", "The lowest orders that were compared lie within 1 meV per magnetic atom of each other, so in this method the crystal would order only below about 10 K, if at all, unless other pairs of spins couple more strongly.", "The magnetic order is undecided, since the lowest states are too close to rank with confidence. One of them has opposed spins and no net moment, and the values are for another.", "This is the lowest state found from nine collinear starts. The list's distances and energies, per Np, are from rougher runs with fewer k-points, on the structure relaxed from parallel spins. With the full k-points, and relaxed only where that promised a gain, the best other state lies 0.3 meV per Np higher. In the rougher runs, an opposed order at −0.1 meV per Np has a gap in r²SCAN+rVV10 that is 0.05 eV wider than parallel spins'. The list leaves out further states, from 0.0 up."]}}